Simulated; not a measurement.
{"material": "amorphous SiO₂/largely crystalline HfO₂ with an oxide layer of 75% Zr and 25% Ta", "family": "dipole layers between amorphous silica and largely crystalline hafnia", "design": {"dopant": "Zr", "codopant": "Ta", "share": 25}, "added_cations_1e14_per_cm2": {"Ta": 1.81, "Zr": 5.44}, "method": "Learned potentials made this structure. NEP89 quenched the two films, and PET-MAD relaxed them, and then, with every mass set to 25 u, melted the middle of the stack at 5000 K, held it at 3200 K for 4.5 ps, cooled it to 1400 K in 9 ps and then to 100 K, and relaxed it. r²SCAN at 500 eV (PAW, Γ point, dipole correction) then relaxed it for up to 12 steps, towards 0.12 eV/Å. Atoms tagged 0 stayed where the potentials put them, and those tagged 2 moved as one body. The undoped stacks' and crystalline oxides' values were calculated beforehand in the DFT code, with the same PAW files. A threshold shift is the vacuum step of a blank, which is the same stack with a layer of HfO₂, less this stack's.", "check_against_measurements": "This method missed its check: for six elements, differences between mean shifts were 0.32 V off, where 0.25 was allowed and predicting no change gives 0.44. That supports a large change's direction, and not its size. The other quantities are unchecked. No measured shift was compared for Zr.", "limits": "There is no silicon channel, gate metal or fixed charge, and the layer was put at the interface by hand. The potentials have no explicit long-range electrostatics. PET-MAD's energies favour large dipoles more than r²SCAN's do, so it probably exaggerates differences between layers. The slab's free faces can set its gap. The melt's height is fixed by an assumed volume for each oxide, which the added thickness mostly repeats.", "note": "This is one small glass. Its step scatters from glass to glass by 0.6 to 1.2 V, depending on the layer, so only the mean of many is a prediction. A state's shares are as the DFT code divides it among the atoms, and another division would give other shares.", "zero_of_the_shifts": "The blank only adds HfO₂ to HfO₂, which should shift nothing, yet its vacuum step lies 0.26 ± 0.05 V from that of the stack with no layer, for an unknown cause. So the zero of these shifts is unsure by about that much, and those from the blank were mostly more negative than the measured ones. This layer's mean shift is negative from the blank and positive from the stack with no layer, so the calculation doesn't show which way it moves a threshold.", "threshold_shift_of_all_cells_V": {"mean": -0.126, "standard_error": 0.059, "cells": 127, "mean_from_the_stack_with_no_layer": 0.139}, "r2SCAN": {"vacuum_step_hafnia_less_silica_eV": -0.747, "slab_gap_eV": 3.742, "highest_filled_state_shares": {"O": 0.95, "Si": 0.0, "Hf": 0.05, "Zr": 0.0, "Ta": 0.0}, "lowest_empty_state_shares": {"O": 0.33, "Si": 0.01, "Hf": 0.07, "Zr": 0.25, "Ta": 0.34}, "threshold_shift_V": -0.715, "largest_force_left_eV_per_angstrom": 0.048, "dopants": {"Ta": {"effective_coordination_number": 5.79, "oxygen_bond_angstrom": 1.99, "share_of_its_oxygens_on_Si": 0.09, "share_of_its_oxygens_on_Hf": 0.73}, "Zr": {"effective_coordination_number": 4.7, "oxygen_bond_angstrom": 2.039, "share_of_its_oxygens_on_Si": 0.53, "share_of_its_oxygens_on_Hf": 0.6}}, "Si_O_Si_bridges": 36, "oxygens_on_one_Si": 24, "O_O_bonds": 0}, "structure_from_the_learned_potentials": {"cell_angstrom": [10.5, 10.5, 30.0], "elements": "O Si O O O O O O O O O O O Si Si Si O O Si Si O O O O Si Si O Si Si O Si O Si O O O O Si O Si Si O O O Si O O O O O Si O O O O O O O Si O Si O Si O O Si Si Si Si O O O Hf O O Hf Hf O O O O O O O O O O O O Hf O O O Hf O Hf O O O O O O Hf O Hf O O Hf Hf Hf O O Hf O O O Hf Hf O O O O Hf O Hf Hf O Hf O Hf O Hf O O Hf Hf O O O Hf O O O Hf Zr O Zr O O O Zr O O O O O Ta Zr O Zr O O O O Ta O O O Zr", "tags": "0110011100010000110011011111000110010011100000101001011000011110001100111112112222211121222111121121222111221121222211221121212211222112221112121111111111111111111111111", "positions_angstrom": [[9.02, 7.674, 6.362], [0.586, 0.138, 15.87], [8.066, 1.539, 11.897], [6.569, 7.898, 8.972], [5.704, 0.952, 8.014], [7.56, 6.492, 12.874], [8.838, 2.996, 14.679], [2.599, 1.929, 9.829], [7.184, 9.766, 6.424], [5.627, 4.313, 5.796], [6.888, 3.154, 7.681], [1.253, 3.584, 11.537], [9.786, 10.264, 6.322], [10.114, 6.482, 6.7], [3.222, 9.884, 6.642], [6.782, 3.162, 6.053], [10.384, 0.26, 14.396], [5.114, 7.726, 14.959], [4.653, 4.762, 7.062], [9.652, 3.538, 6.337], [5.8, 6.045, 10.748], [2.924, 6.977, 11.371], [3.261, 10.345, 8.194], [5.831, 2.663, 10.057], [6.247, 5.744, 12.261], [2.273, 6.224, 10.076], [7.768, 9.552, 12.995], [4.307, 6.375, 14.553], [9.175, 4.836, 8.959], [6.327, 1.685, 5.562], [5.993, 0.391, 6.49], [9.514, 4.202, 10.406], [8.243, 10.467, 11.713], [0.166, 2.249, 6.195], [3.303, 5.57, 6.637], [4.464, 5.263, 15.714], [5.41, 5.811, 8.028], [2.508, 6.942, 7.054], [7.033, 1.22, 14.633], [3.598, 1.89, 12.973], [7.811, 8.698, 9.643], [2.224, 7.022, 8.647], [3.272, 8.268, 6.562], [9.987, 6.098, 8.292], [8.67, 9.215, 6.853], [1.891, 0.118, 6.021], [8.544, 7.738, 10.708], [4.352, 3.371, 7.898], [7.338, 10.039, 10.445], [10.084, 5.055, 5.89], [0.534, 0.724, 6.725], [8.566, 5.644, 15.54], [1.067, 7.062, 6.343], [0.168, 6.9, 16.768], [4.92, 1.05, 12.537], [8.748, 9.251, 8.474], [8.274, 3.358, 5.481], [9.363, 3.619, 7.92], [5.638, 2.512, 8.487], [3.77, 3.177, 11.926], [0.164, 4.753, 11.381], [4.942, 5.881, 13.155], [2.36, 7.589, 12.787], [4.597, 10.316, 5.922], [0.81, 0.624, 8.354], [6.348, 6.304, 9.228], [2.642, 3.298, 10.711], [7.726, 2.304, 15.654], [2.168, 0.381, 9.244], [7.698, 5.417, 9.223], [0.756, 6.029, 10.599], [2.907, 4.71, 9.905], [5.792, 4.963, 17.135], [7.15, 3.562, 20.909], [3.655, 8.891, 20.752], [1.994, 0.754, 24.086], [1.639, 10.006, 20.336], [8.851, 8.294, 18.504], [3.743, 7.153, 24.518], [3.743, 9.96, 24.459], [7.242, 9.962, 24.466], [7.245, 1.903, 24.517], [3.744, 4.71, 24.464], [0.194, 8.673, 20.856], [10.34, 0.466, 19.224], [7.236, 0.294, 19.329], [8.984, 4.757, 22.51], [4.732, 1.042, 20.222], [8.992, 7.478, 22.703], [8.993, 0.756, 24.089], [5.492, 10.005, 22.505], [1.853, 9.969, 10.5], [2.75, 6.71, 14.122], [5.773, 9.933, 20.316], [10.336, 5.91, 20.275], [1.994, 6.005, 24.091], [5.438, 3.772, 18.78], [2.855, 9.099, 12.983], [8.982, 10.006, 22.505], [7.401, 9.204, 16.483], [7.241, 4.713, 24.472], [5.492, 4.757, 22.51], [5.495, 0.755, 24.09], [3.865, 2.118, 17.4], [0.6, 2.362, 18.734], [0.342, 3.434, 20.808], [3.743, 1.901, 24.516], [0.244, 3.341, 22.991], [8.513, 4.736, 13.906], [1.805, 5.118, 20.346], [1.991, 4.752, 22.508], [3.702, 7.602, 17.105], [3.745, 8.59, 22.988], [1.994, 2.226, 22.699], [5.494, 7.478, 22.705], [1.991, 10.001, 22.503], [5.613, 4.959, 20.421], [8.955, 4.284, 20.31], [0.241, 9.96, 24.456], [0.244, 7.153, 24.516], [1.118, 1.449, 16.698], [4.852, 10.151, 16.188], [0.244, 8.59, 22.987], [2.194, 9.15, 18.646], [7.244, 3.346, 22.994], [8.723, 10.362, 18.224], [7.245, 7.154, 24.519], [3.744, 3.342, 22.99], [5.249, 8.812, 18.662], [8.751, 7.375, 16.482], [0.245, 1.901, 24.516], [8.992, 6.007, 24.094], [5.496, 2.228, 22.705], [7.248, 8.528, 20.921], [9.168, 7.855, 12.592], [5.494, 6.006, 24.095], [8.994, 2.23, 22.703], [0.242, 4.711, 24.462], [7.653, 5.89, 20.017], [3.826, 2.473, 19.342], [2.065, 6.636, 18.845], [1.993, 7.475, 22.701], [3.813, 3.758, 20.891], [7.243, 8.595, 22.991], [8.346, 10.171, 14.919], [10.04, 5.319, 12.77], [6.263, 2.326, 11.905], [5.114, 6.19, 18.805], [2.104, 1.376, 19.807], [3.66, 6.232, 20.748], [8.943, 7.506, 20.325], [6.734, 6.781, 16.941], [2.132, 1.299, 12.747], [1.983, 9.761, 15.782], [9.011, 8.157, 14.623], [6.796, 4.191, 12.626], [5.485, 8.478, 16.69], [1.241, 10.116, 12.373], [8.512, 1.22, 16.63], [3.378, 0.982, 16.024], [2.05, 3.806, 18.835], [3.713, 2.221, 14.536], [6.803, 3.453, 16.288], [0.722, 7.894, 12.709], [3.729, 7.482, 19.294], [9.376, 3.304, 18.638], [10.071, 9.624, 16.647], [9.767, 9.891, 11.708], [1.694, 8.008, 17.074]]}, "structure_after_r2SCAN": {"cell_angstrom": [10.5, 10.5, 30.0], "elements": "O Si O O O O O O O O O O O Si Si Si O O Si Si O O O O Si Si O Si Si O Si O Si O O O O Si O Si Si O O O Si O O O O O Si O O O O O O O Si O Si O Si O O Si Si Si Si O O O Hf O O Hf Hf O O O O O O O O O O O O Hf O O O Hf O Hf O O O O O O Hf O Hf O O Hf Hf Hf O O Hf O O O Hf Hf O O O O Hf O Hf Hf O Hf O Hf O Hf O O Hf Hf O O O Hf O O O Hf Zr O Zr O O O Zr O O O O O Ta Zr O Zr O O O O Ta O O O Zr", "tags": "0110011100010000110011011111000110010011100000101001011000011110001100111112112222211121222111121121222111221121222211221121212211222112221112121111111111111111111111111", "positions_angstrom": [[9.02, 7.674, 6.362], [0.506, 0.068, 15.903], [8.048, 1.539, 11.913], [6.569, 7.898, 8.972], [5.704, 0.952, 8.014], [7.556, 6.458, 12.858], [8.806, 2.976, 14.732], [2.615, 1.923, 9.821], [7.184, 9.766, 6.424], [5.627, 4.313, 5.796], [6.888, 3.154, 7.681], [1.24, 3.556, 11.509], [9.786, 10.264, 6.322], [10.114, 6.482, 6.7], [3.222, 9.884, 6.642], [6.782, 3.162, 6.053], [10.319, 0.214, 14.423], [5.039, 7.708, 14.984], [4.653, 4.762, 7.062], [9.652, 3.538, 6.337], [5.792, 6.032, 10.744], [2.904, 6.992, 11.363], [3.261, 10.345, 8.194], [5.819, 2.651, 10.062], [6.234, 5.717, 12.259], [2.266, 6.219, 10.075], [7.745, 9.549, 12.99], [4.27, 6.346, 14.553], [9.175, 4.836, 8.959], [6.327, 1.685, 5.562], [5.993, 0.391, 6.49], [9.503, 4.2, 10.406], [8.236, 10.466, 11.72], [0.166, 2.249, 6.195], [3.303, 5.57, 6.637], [4.415, 5.226, 15.707], [5.41, 5.811, 8.028], [2.508, 6.942, 7.054], [6.98, 1.228, 14.62], [3.563, 1.878, 12.99], [7.81, 8.699, 9.648], [2.224, 7.022, 8.647], [3.272, 8.268, 6.562], [9.987, 6.098, 8.292], [8.67, 9.215, 6.853], [1.891, 0.118, 6.021], [8.541, 7.742, 10.716], [4.352, 3.371, 7.898], [7.337, 10.04, 10.446], [10.084, 5.055, 5.89], [0.534, 0.724, 6.725], [8.484, 5.638, 15.5], [1.067, 7.062, 6.343], [0.068, 6.845, 16.793], [4.868, 1.025, 12.52], [8.748, 9.251, 8.474], [8.274, 3.358, 5.481], [9.363, 3.619, 7.92], [5.638, 2.512, 8.487], [3.739, 3.165, 11.94], [0.157, 4.734, 11.384], [4.942, 5.878, 13.164], [2.325, 7.568, 12.789], [4.597, 10.316, 5.922], [0.81, 0.624, 8.354], [6.348, 6.304, 9.228], [2.64, 3.291, 10.704], [7.666, 2.288, 15.678], [2.168, 0.381, 9.244], [7.698, 5.417, 9.223], [0.751, 6.007, 10.6], [2.91, 4.708, 9.907], [5.701, 4.928, 17.166], [7.043, 3.492, 20.928], [3.551, 8.814, 20.777], [1.884, 0.67, 24.111], [1.541, 9.929, 20.364], [8.75, 8.247, 18.527], [3.632, 7.069, 24.543], [3.632, 9.876, 24.483], [7.131, 9.878, 24.491], [7.134, 1.819, 24.542], [3.633, 4.627, 24.488], [0.086, 8.6, 20.873], [10.239, 0.404, 19.26], [7.14, 0.212, 19.367], [8.873, 4.673, 22.535], [4.64, 0.956, 20.209], [8.882, 7.394, 22.727], [8.882, 0.672, 24.113], [5.381, 9.921, 22.53], [1.85, 9.982, 10.511], [2.715, 6.658, 14.098], [5.671, 9.848, 20.344], [10.241, 5.832, 20.318], [1.883, 5.921, 24.116], [5.329, 3.708, 18.793], [2.817, 9.081, 13.007], [8.872, 9.922, 22.529], [7.305, 9.162, 16.487], [7.131, 4.629, 24.497], [5.382, 4.673, 22.534], [5.384, 0.672, 24.115], [3.753, 2.061, 17.395], [0.5, 2.3, 18.78], [0.24, 3.342, 20.823], [3.633, 1.817, 24.541], [0.134, 3.258, 23.015], [8.497, 4.688, 13.901], [1.706, 5.039, 20.369], [1.88, 4.669, 22.533], [3.63, 7.518, 17.131], [3.635, 8.507, 23.012], [1.884, 2.142, 22.724], [5.383, 7.394, 22.73], [1.88, 9.918, 22.528], [5.518, 4.874, 20.449], [8.853, 4.209, 20.333], [0.131, 9.876, 24.481], [0.134, 7.069, 24.541], [1.033, 1.377, 16.731], [4.746, 10.111, 16.247], [0.134, 8.506, 23.011], [2.101, 9.041, 18.687], [7.133, 3.262, 23.018], [8.624, 10.308, 18.26], [7.134, 7.07, 24.544], [3.634, 3.258, 23.015], [5.144, 8.73, 18.692], [8.665, 7.346, 16.493], [0.135, 1.818, 24.54], [8.882, 5.923, 24.118], [5.385, 2.144, 22.729], [7.143, 8.438, 20.943], [9.131, 7.843, 12.616], [5.384, 5.922, 24.119], [8.883, 2.146, 22.727], [0.132, 4.627, 24.486], [7.564, 5.806, 20.011], [3.734, 2.398, 19.352], [1.973, 6.535, 18.847], [1.883, 7.392, 22.726], [3.712, 3.673, 20.907], [7.132, 8.511, 23.015], [8.273, 10.15, 14.944], [10.045, 5.271, 12.786], [6.23, 2.291, 11.922], [5.031, 6.131, 18.855], [2.02, 1.288, 19.817], [3.533, 6.164, 20.785], [8.842, 7.436, 20.35], [6.648, 6.731, 16.962], [2.088, 1.297, 12.794], [1.895, 9.684, 15.818], [8.938, 8.144, 14.636], [6.766, 4.163, 12.622], [5.398, 8.442, 16.727], [1.217, 10.108, 12.386], [8.408, 1.17, 16.649], [3.281, 0.951, 16.008], [1.956, 3.732, 18.857], [3.718, 2.211, 14.547], [6.748, 3.442, 16.311], [0.69, 7.873, 12.716], [3.624, 7.404, 19.327], [9.279, 3.246, 18.651], [9.953, 9.58, 16.657], [9.756, 9.893, 11.715], [1.62, 7.919, 17.095]]}, "run_times": ["melt and quench of 2 cells with the learned potential PET-MAD, 64 runs (169 atoms): 3,575 to 5,745 s each on 4 vCPUs (AMD EPYC).", "r²SCAN relaxation, 128 runs (169 atoms): 101 to 1,097 s each on 16 vCPUs (AMD EPYC, Intel Xeon).", "HSE06 single point, 4 runs (169 atoms): 649 to 826 s each on 16 vCPUs (AMD EPYC, Intel Xeon)."]}